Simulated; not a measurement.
{"formula": "CdTe", "space_group": "F-43m", "property": "the optical frequencies, with the atoms that move in each", "method": {"name": "lattice dynamics at Γ, starting from the crystal as relaxed in PBE0", "program": "our DFT code", "run_in": "PBE0", "as_run": ["Our DFT code calculated the vibrations at Γ by perturbation theory in PBE0, for the relaxed crystal."], "in_general": "The harmonic frequencies at the zone centre of the primitive cell are calculated in the ground state's own method and magnetic order, for a metal or an insulator. They leave out the longitudinal shift, anharmonicity and the rest of the zone, so they can't show that a crystal is stable. Against 15 or more crystals' measurements, r²SCAN's and HSE06's highest frequency was typically 2 or 3% off, more if soft. Our DFT code gives the force constants, or VASP the forces on displaced atoms, from which our own scripts take them. The scripts impose the crystal's symmetry and the acoustic sum rule, and find the modes."}, "notes": ["Our DFT code calculated the vibrations at Γ by perturbation theory in PBE0, for the relaxed crystal."], "structure": {"cell": {"a": 6.566}, "sites": [["Cd", "4a", 0, 0, 0], ["Te", "4c", 0.25, 0.25, 0.25]], "relaxed_in": "PBE0", "starting_structure": "a measured one from the Crystallography Open Database"}, "values": {"lowest_optical_vibration_at_Γ_in_cm⁻¹": 136, "highest_vibration_at_Γ_without_the_longitudinal_shift_in_cm⁻¹": 136}, "notes_on_the_results": {"notes": ["Optical vibrations at Γ in cm⁻¹: 136 (×3). Its kinetic energy is 53% Cd and 47% Te. In a polar crystal these are the transverse frequencies.", "Each element's frequency in cm⁻¹, if one of its atoms moved in every primitive cell, all in step, with the other atoms held, as a root mean square over sites and directions: Cd 99 and Te 93. The root mean square of all the frequencies at Γ, with the three acoustic ones as zero, is 96 cm⁻¹."]}, "run_times": {"this_calculation": ["Our DFT code, PBE0 DFPT Γ-point phonons with their ground state (2 atoms, 7×7×7 k-mesh): 4.7 min on 16 vCPUs (Intel Xeon)."]}}